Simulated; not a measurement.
{"formula": "Rb4BiNp3Te8", "space_group": "R-3m", "property": "magnetic ordering temperature, exchange couplings and magnons", "method": {"name": "r²SCAN linear response, with a classical Monte Carlo", "program": "The DFT code and UppASD 6.0.2", "known_error": "Our tests had too few crystals with such spins to give its error."}, "notes": ["These values belong to the calculated collinear order, which may well not be the real one, and another order would have others.", "The spins are turned slightly, with all the electrons free to relax, and the energy is mapped on E = −Σ J e·e over pairs of unit vectors, so a positive J favours parallel spins.", "The response is on a k-mesh of 36 points, with 172 empty bands and a smearing of 0.05 eV.", "The Curie–Weiss temperature is much rougher than an ordering temperature, and can have the wrong sign where couplings compete.", "With the same couplings, quantum spins S would have mean-field and Curie–Weiss temperatures (S + 1)/S times as large as these classical ones.", "The remaining notes are on the crystal's structure and ground state.", "A partly filled 5f shell has several states in r²SCAN, and a calculation can end in one that is up to 0.1 eV per atom above the lowest, with another gap and another ranking of the magnetic orders.", "The ground state's moments on neptunium are the spins alone, without the orbital moments that spin–orbit coupling brings. The real moments on neptunium, and their order, may be quite different, or they may vanish.", "The ground state's two gaps alone don't show whether spin–orbit coupling has inverted the bands.", "With moments on an open 5f shell, the gap in r²SCAN+rVV10 was typically one to two thirds of HSE06's in our tests, both without spin–orbit coupling, which may narrow them.", "With spin–orbit coupling a gap in r²SCAN+rVV10 is usually too narrow, unless the bands are inverted, so it needn't be nearer the real one than the gap without.", "r²SCAN+rVV10 can choose the wrong magnetic order, or give one to a crystal that really has none."], "caution": "Some of these results are doubtful; see the notes after them.", "values": {"curie_temperature_K": null}, "structure": {"cell": {"a": 9.214, "c": 25.284}, "sites": [["Rb", "3a", 0, 0, 0], ["Rb", "9e", 0.5, 0, 0], ["Bi", "3b", 0, 0, 0.5], ["Np", "9d", 0.5, 0, 0.5], ["Te", "6c", 0, 0, 0.2353], ["Te", "18h", 0.1668, 0.8332, 0.0979]], "relaxed_in": "r²SCAN+rVV10", "starting_structure": "a calculated one from the Alexandria database"}, "ground_state": {"method": "r²SCAN+rVV10", "program": "dft", "energy_above_hull_meV_per_atom": 3, "magnetic_order": "ferrimagnetic", "kind_of_order_is_decided_in_this_method": false}, "notes_on_the_results": {"notes": ["Because of the f moments of Np, none of the figures below is given as a value.", "In this calculation it is an insulator. Its spins are Np 3.99 μB, with what they induce around them. Spin–orbit coupling is left out, and the functional describes the f moments of Np badly, so what follows may be far from the truth.", "The chief couplings in meV, each with the first atom's number of such neighbours and how their spins lie: Np–Np +1.40 (4 at 4.61 Å, 67% opposed), −0.03 (4 at 7.98 Å, 67% opposed), −0.25 (2 at 9.21 Å, parallel), +0.13 (4 at 9.21 Å, parallel).", "All of one atom's couplings add up to: Np −2.39 meV. In such a sum each counts as positive where it favours this order. The model fades them out between 7 and 14 Å, and each sum is of the faded ones, though the chief couplings are given whole. Pairs that the crystal's symmetry relates have different couplings in this order, which no Heisenberg model on a rigid lattice would give. The couplings are therefore averaged, and then add up to: Np −1.79 meV. In the model, parallel spins lie 3.6 meV per spin below this order, with the structure held.", "Cooled in UppASD, the model ends in another collinear order, 3.6 meV per spin below this order. In that state the Np–Np pairs at 4.61 Å that are opposed in this order have a mean cosine of +1.00, and the Np–Np pairs at 7.98 Å that are opposed in this order have a mean cosine of +1.00. That is for the averaged couplings. With those that were calculated, a small turn lowers this order's energy markedly, so a canted state or another order may lie lower.", "In a classical Monte Carlo (UppASD) the cooled state orders at 8.9 K, against 21 K in mean field. That state isn't the collinear order that was calculated. Couplings from small turns may not hold so far from the calculated order, so they suggest only that turning some spins would lower it. In one direction its order has next to no stiffness, since its layers or chains are hardly coupled or since couplings cancel, and a lone layer or chain of such spins never quite orders. So the Monte Carlo's figure is only an estimate: the temperature at which the order spreads across the finite sample that was simulated, or across one of its layers. Whether and where the real crystal orders would depend on its anisotropy and on quantum fluctuations, which are left out. The Curie–Weiss temperature is +21 K for these classical spins. In a ferrimagnet the Curie–Weiss temperature describes only the susceptibility far above the transition, and says little about the transition itself.", "In our tests this response put near neighbours' couplings up to about 4 meV too far in favour of the order that it started from. With couplings as weak as these, that can decide whether the order is stable, and raise its temperature and its magnons' energies and speeds.", "The remaining notes are on the crystal's structure and ground state.", "The magnetic order is undecided, since the states that were compared may fill their orbitals differently."]}, "run_times": {"this_property": ["r²SCAN single point (16 atoms, 3×3×3 k-mesh, spin-polarised, light settings): 12 s on 16 vCPUs (AMD EPYC).", "r²SCAN single point with exchange couplings (16 atoms, 36 k-points, spin-polarised): 7.2 min on 32 vCPUs (Intel Xeon).", "UppASD, classical Heisenberg Monte Carlo temperature scan with the model's ground state (3 spins and 87 couplings per cell, supercells of some thousands of spins): 52 s on 16 vCPUs (AMD EPYC).", "Together these used 4.1 vCPU-hours."]}}